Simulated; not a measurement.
{"material": "amorphous In₄₃Ga₃₇Al₁₃Zn₇ oxide", "nominal_atomic_percent": {"Al": 5.27, "Ga": 15.01, "In": 17.44, "O": 59.43, "Zn": 2.84}, "how_its_cells_were_made": "The learned potential PET-MAD-S 1.6 cooled 6 melts of about 101 atoms (starting temperature 3200 to 3700 K) at 70 to 210 K/ps, with its pressure corrected to DFT's, to 45% of their starting temperature, and then to 300 K in a few ps. VASP, in r²SCAN+rVV10 without spin, then relaxed each glass's atoms and volume at 0 K. Springs kept the hot anions from pairing. So fast a quench leaves more disorder than a real glass has, and the composition may really crystallise or unmix.", "cell": "Number 6 of 6. One cell's values scatter about the glass's.", "atoms_in_the_cell": {"Al": 5, "Ga": 16, "In": 17, "O": 60, "Zn": 3}, "structure": {"method": "A learned potential's quench, last relaxed in r²SCAN+rVV10 by our DFT code.", "cubic_cell_side_angstrom": 10.812, "positions_angstrom": {"Al": [[10.14, 3.45, 6.07], [5.87, 9.73, 8.15], [0.49, 10.69, 10.73], [4.16, 1.23, 2.6], [6.78, 7.69, 5.8]], "Ga": [[10.15, 2.48, 9.09], [10.72, 5.58, 8.4], [1.08, 8.08, 9.04], [3.24, 9.37, 1.02], [3.6, 2.88, 10.43], [8.89, 0.65, 2.06], [3.44, 5.42, 8.2], [4.64, 10.17, 5.36], [8.52, 0.92, 7.45], [3.49, 0.01, 9.3], [2.24, 2.63, 4.87], [3.56, 6.47, 0.07], [8.14, 8.64, 0.96], [5.57, 6.82, 2.23], [8.91, 9.99, 5.24], [1.01, 5.06, 3.73]], "In": [[10.0, 7.6, 4.07], [6.93, 1.25, 10.13], [2.3, 7.61, 6.44], [0.32, 7.37, 0.93], [4.48, 2.15, 7.5], [6.92, 2.17, 4.8], [8.34, 4.62, 10.54], [6.31, 9.93, 2.97], [8.9, 8.81, 8.64], [0.86, 0.34, 7.36], [1.54, 10.39, 4.0], [6.3, 3.65, 1.82], [7.55, 4.59, 7.01], [0.76, 4.15, 0.21], [2.8, 7.48, 3.35], [4.69, 4.86, 5.07], [9.13, 3.97, 3.02]], "O": [[6.55, 5.95, 5.78], [0.56, 3.88, 8.86], [5.19, 0.73, 4.06], [1.8, 9.18, 7.75], [5.89, 8.93, 4.84], [10.66, 0.49, 1.51], [3.75, 3.03, 5.79], [5.09, 5.38, 1.26], [5.85, 3.64, 3.81], [0.35, 3.67, 2.38], [4.62, 6.59, 3.77], [10.33, 7.41, 8.15], [2.07, 7.65, 10.57], [10.03, 5.62, 3.86], [1.92, 2.31, 0.18], [7.78, 0.56, 5.81], [3.76, 6.09, 6.52], [7.91, 5.07, 1.74], [6.8, 8.11, 2.13], [10.2, 1.99, 7.06], [2.7, 1.07, 8.08], [10.62, 9.53, 4.62], [7.75, 10.58, 0.84], [4.38, 2.61, 1.51], [1.51, 0.98, 5.48], [1.31, 6.94, 4.76], [7.5, 5.46, 8.87], [0.77, 3.72, 5.15], [7.99, 2.17, 2.63], [9.72, 3.06, 0.04], [2.51, 1.41, 3.2], [8.29, 10.36, 3.43], [1.92, 9.14, 2.36], [9.58, 8.15, 1.99], [10.36, 5.83, 10.45], [4.75, 1.45, 9.72], [1.75, 6.3, 8.19], [10.64, 9.08, 10.26], [8.42, 8.17, 5.35], [6.3, 2.96, 6.7], [8.29, 2.21, 8.72], [2.8, 4.33, 3.78], [4.53, 10.5, 1.81], [6.6, 8.24, 7.51], [3.09, 9.2, 4.99], [5.07, 0.01, 6.99], [4.08, 7.75, 1.36], [9.64, 4.83, 7.06], [8.68, 3.37, 5.05], [2.28, 10.43, 10.69], [4.69, 9.47, 9.4], [4.48, 6.51, 9.31], [2.82, 4.76, 0.23], [1.52, 6.22, 2.21], [9.62, 10.17, 7.17], [3.84, 3.74, 8.76], [6.75, 3.16, 10.73], [7.36, 10.56, 8.68], [0.01, 0.76, 9.32], [7.75, 7.97, 10.14]], "Zn": [[3.47, 4.41, 2.05], [6.33, 6.95, 9.13], [1.13, 1.96, 1.9]]}}, "density": {"method": "The volume that VASP's r²SCAN+rVV10 gave after the learned potential's quench.", "known_error": "It was 4% from the measured density (root mean square) in 45 oxide glasses and dense films.", "g_per_cm3": 5.73}, "thermal_conductivity": {"method": "Calculated by the harmonic theory of Allen and Feldman, in r²SCAN+rVV10 without spin, by our plane-wave PAW DFT code. That relaxed the cell's atoms again at its volume, to 0.003 eV/Å, and found its force constants by perturbation theory, at 500 eV and Γ. They were interpolated to 4×4×4 wavevectors, with the long-ranged forces of the Born charges. A mode's diffusivity sums its couplings to the others by the heat flux, and we gave that sum's delta function a Gaussian's standard deviation of 1.1 meV, which is four spacings of the lower half of the modes. The modes have Bose–Einstein statistics, and the structure is frozen at every temperature. Anharmonicity, the long free paths of sound waves, any electrons' heat and a film's interfaces are left out.", "known_error": "It usually reads low, and it failed its check on films. For about 55 bulk oxide glasses at room temperature, it gave a median 0.8 of the measured value, and 0.65 to 1.1 for eight in ten. About a quarter of those were measured as diffusivities, which we multiplied by our own heat capacities. For 19 oxide and nitride films the median was 0.8 too, but that range was 0.5 to 1.6, and it predicted the changes between one laboratory's films no better than assuming none. In–Zn and In–Ga–Zn oxides read 0.45 to 0.75, and no oxide of Hf or Zr could be checked. Other temperatures are nearly unchecked, and the cold values can be much lower still, as Si₃N₄'s was at 100 K.", "at_300_k_w_per_m_k": 0.755, "along_x_y_and_z_at_300_k_w_per_m_k": [0.725, 0.784, 0.757], "by_temperature_w_per_m_k": {"100 K": 0.427, "150 K": 0.559, "200 K": 0.648, "250 K": 0.711, "300 K": 0.755, "400 K": 0.81, "500 K": 0.84, "600 K": 0.858}}, "dielectric_response": {"method": "Perturbation theory in r²SCAN+rVV10 by our DFT code, on a shifted 2×2×2 mesh, with the ions' part from the harmonic modes at Γ. One soft mode can dominate that part in a cell.", "known_error": "These weren't themselves checked against measurements. In 356 oxide cells both constants were a median 2% above those of a method in VASP, whose static constant erred by about 25% against measured oxides. That one was 1.6 to 1.8 times too high for five of nine films with much La or Zr, and only 0.4 to 0.6 of the four highest measured constants, those of Nb₂O₅, SrTa₂O₆, LaLuO₃ and a bismuth borate.", "electronic_dielectric_constant": 3.86, "static_dielectric_constant": 12.9, "mean_born_charges_e": {"Al": 2.78, "Ga": 2.94, "In": 3.19, "O": -2.02, "Zn": 2.11}}, "notes_on_the_results": {"remarks": ["1 of the 6 melts showed Bragg peaks at first, and ended amorphous only when cooled again, faster."]}, "run_times": ["r²SCAN+rVV10 relaxation, perturbation theory with a field and Allen–Feldman sums in our DFT code (101 atoms): 575 s on 16 vCPUs (AMD EPYC)."]}